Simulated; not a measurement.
{"formula": "Rh6Zn5Ge", "space_group": "Cmmm", "property": "electric field gradients and quadrupole couplings", "method": {"name": "r²SCAN", "program": "dft", "known_error": "In our tests on 74 crystals, 83 quadrupole couplings of various elements lay typically 10% from the measured ones, and within 25% four times in five, though small ones can be far off."}, "notes": ["The gradients are for atoms at rest. Vzz is the tensor's principal value of largest size. A coupling is the size of eQVzz/h, for the isotope's tabulated quadrupole moment Q (Stone, IAEA, INDC(NDS)-0833, 2021). A site's number counts its element's sites in the structure's order."], "caution": "Some of these results are doubtful; see the notes after them.", "values": {"sites": {"Rh1": {"Vzz_1e21_V_per_m2": -2.47, "asymmetry": 0.16}, "Rh2": {"Vzz_1e21_V_per_m2": 2.47, "asymmetry": 0.3}, "Zn1": {"Vzz_1e21_V_per_m2": -1.87, "asymmetry": 0.64, "Vzz_axis": "along b", "isotope": "67Zn", "quadrupole_coupling_size_MHz": 5.51, "highest_NQR_line_MHz": 1.55}, "Zn2": {"Vzz_1e21_V_per_m2": -0.56, "asymmetry": 0.99, "isotope": "67Zn", "quadrupole_coupling_size_MHz": 1.66, "highest_NQR_line_MHz": 0.439}, "Zn3": {"Vzz_1e21_V_per_m2": -0.68, "asymmetry": 0.78, "Vzz_axis": "along c", "isotope": "67Zn", "quadrupole_coupling_size_MHz": 2.01, "highest_NQR_line_MHz": 0.551}, "Ge": {"Vzz_1e21_V_per_m2": -1.01, "asymmetry": 0.68, "isotope": "73Ge", "quadrupole_coupling_size_MHz": 4.78, "highest_NQR_line_MHz": 0.766}}}, "structure": {"cell": {"a": 4.224, "b": 12.67, "c": 5.971}, "sites": [["Rh", "4k", 0, 0, 0.2581], ["Rh", "8n", 0, 0.3374, 0.2521], ["Zn", "2b", 0.5, 0, 0], ["Zn", "4i", 0, 0.1674, 0], ["Zn", "4j", 0, 0.1727, 0.5], ["Ge", "2c", 0.5, 0, 0.5]], "relaxed_in": "r²SCAN", "starting_structure": "a calculated one from the Alexandria database"}, "ground_state": {"method": "r²SCAN", "program": "dft", "energy_above_hull_meV_per_atom": 0, "magnetic_order": "none"}, "notes_on_the_results": {"notes": ["At Zn2, a coarser mesh of k-points changes the gradient by 12%.", "At Zn3, a coarser mesh of k-points changes the gradient by 6%.", "At Rh1, Rh2 and Ge, a coarser mesh of k-points may change the gradient by up to a quarter, or by 0.04 × 10²¹ V/m² where it is small.", "Where the asymmetry is near 1, Vzz's sign and axis say little."]}, "run_times": {"this_property": ["r²SCAN single point with electric field gradients (12 atoms, 1,152 k-points): 19 s on 16 vCPUs (AMD EPYC).", "r²SCAN single point with electric field gradients (12 atoms, 540 k-points): 35 s on 4 vCPUs (AMD EPYC).", "Together these used 7.4 vCPU-minutes."]}}